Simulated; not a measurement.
{"material": "amorphous Sc₀.₆La₀.₄O₁.₅ on 4H-SiC", "family": "amorphous insulators on GaN and silicon carbide", "design": {"channel": "4H-SiC", "host": "Sc", "guest": "La", "share": 0.4, "nitrogen": 0}, "what": "one periodic stack of amorphous Sc₀.₆La₀.₄O₁.₅ and 4H-SiC(0001), with two interfaces", "formula": "La15Sc23C120H24O69Si120", "method": "Quenched from the melt with the learned potential PET-MAD, and partly relaxed in r²SCAN with the channel's inner planes held. The barriers use this stack's line-up, HSE06 edges for the channel, and dielectric-dependent PBE0 edges for the vibrating glass. The channel is two mirrored halves, whose backs are capped with hydrogen and face each other across a gap.", "check_against_measurements": {"summary": "Barriers for holes were compared with 18 photoemission values from three groups, mostly of simple oxides on GaN. A change of insulator within one group's values was 0.63 eV off, against 1.03 eV for predicting no change, but among the metal oxides alone it was hardly better than predicting no change. Barriers for electrons failed the same check (1.6 eV off, no better than no change), and oxynitrides, the interface's own dipole and the other properties are unchecked.", "properties": {"barrier for holes": {"bar": "missed, with an error in a change of 0.63 eV, where 0.5 was allowed and predicting no change gives 1.03", "least_change_taken_as_resolved": "0.65 eV"}}, "failed": {"barrier for electrons": "an error in a change of 1.63 eV, against a bar of 0.50 and 1.60 for predicting no change"}}, "known_limit": "Against 12 measured cases on GaN and SiC, ten of this method's conduction edges were within about 0.8 eV, as often high as low. MgO's was about 3 eV too low, and that of an oxide of Al and Ti 1.5 eV too high. So a change in the barrier for electrons between insulators was no better than predicting none.", "caveats": ["By our own rule, a cell is partly crystallised if its cations' strongest Bragg peak is over half a perfect crystal's. Glassy ones have 0.15 to 0.4 of it, and some lie between.", "The hybrid's gaps of these glasses can miss those of real films by about 2 eV either way. Silica's is 9.9 eV against a measured 8.9 (Afanas'ev and Stesmans, 2000), and MgO's barriers on GaN are 2.3 eV for holes and 0.1 for electrons, against a measured 1.2 and 2.8 (Supardan and colleagues, 2019)."], "quench_ps": 13.8, "partly_crystallised": false, "strongest_bragg_peak_of_the_cations": 0.278, "barriers_ev": {"electrons": -0.009, "holes": 2.49}, "r2scan_gap_at_one_k_point_ev": 2.131, "largest_force_left_ev_angstrom": 0.534, "structure_from_learned_potential": {"lattice_angstrom": [[9.228, 5.328, 0.0], [-9.228, 5.328, 0.0], [0.0, 0.0, 46.591]], "sites_fractional": [["Si", 0.9983, 0.4956, 0.5892], ["Si", 0.1685, 0.8385, 0.5867], ["Si", 0.9973, 0.9964, 0.5876], ["Si", 0.1653, 0.3303, 0.5895], ["Si", 0.3331, 0.6668, 0.5908], ["Si", 0.3401, 0.1681, 0.5874], ["Si", 0.5012, 0.4993, 0.5876], ["Si", 0.6677, 0.8328, 0.5895], ["Si", 0.5024, 0.0004, 0.5888], ["Si", 0.668, 0.3339, 0.588], ["Si", 0.8335, 0.6647, 0.5884], ["Si", 0.8299, 0.162, 0.587], ["C", 0.1665, 0.6661, 0.5761], ["C", 0.3373, 0.0014, 0.5739], ["C", 0.1681, 0.1648, 0.5757], ["C", 0.3326, 0.4996, 0.5761], ["C", 0.5001, 0.8317, 0.5762], ["C", 0.5028, 0.335, 0.574], ["C", 0.6677, 0.6666, 0.5751], ["C", 0.8321, 0.9969, 0.5741], ["C", 0.6658, 0.1671, 0.5743], ["C", 0.8345, 0.4995, 0.5751], ["C", 0.9981, 0.8311, 0.5742], ["C", 0.0001, 0.3311, 0.5751], ["Si", 0.1668, 0.6663, 0.5348], ["Si", 0.3344, 0.0004, 0.5338], ["Si", 0.1667, 0.1665, 0.5345], ["Si", 0.3329, 0.5002, 0.5348], ["Si", 0.4998, 0.8328, 0.5349], ["Si", 0.5005, 0.3336, 0.5338], ["Si", 0.6669, 0.667, 0.5343], ["Si", 0.8328, 0.999, 0.534], ["Si", 0.6661, 0.1668, 0.534], ["Si", 0.8337, 0.4999, 0.5343], ["Si", 0.9991, 0.8327, 0.5339], ["Si", 0.0002, 0.3332, 0.5344], ["C", 0.1667, 0.5, 0.5207], ["C", 0.3333, 0.8333, 0.5207], ["C", 0.1667, 1.0, 0.5207], ["C", 0.3333, 0.3333, 0.5207], ["C", 0.5, 0.6667, 0.5207], ["C", 0.5, 0.1667, 0.5207], ["C", 0.6667, 0.5, 0.5207], ["C", 0.8333, 0.8333, 0.5207], ["C", 0.6667, 1.0, 0.5207], ["C", 0.8333, 0.3333, 0.5207], ["C", 0.0, 0.6667, 0.5207], ["C", 0.0, 0.1667, 0.5207], ["Si", 0.1667, 0.5, 0.4801], ["Si", 0.3333, 0.8333, 0.4801], ["Si", 0.1667, 1.0, 0.4801], ["Si", 0.3333, 0.3333, 0.4801], ["Si", 0.5, 0.6667, 0.4801], ["Si", 0.5, 0.1667, 0.4801], ["Si", 0.6667, 0.5, 0.4801], ["Si", 0.8333, 0.8333, 0.4801], ["Si", 0.6667, 1.0, 0.4801], ["Si", 0.8333, 0.3333, 0.4801], ["Si", 0.0, 0.6667, 0.4801], ["Si", 0.0, 0.1667, 0.4801], ["C", 0.1667, 0.6667, 0.4666], ["C", 0.3333, 0.0, 0.4666], ["C", 0.1667, 0.1667, 0.4666], ["C", 0.3333, 0.5, 0.4666], ["C", 0.5, 0.8333, 0.4666], ["C", 0.5, 0.3333, 0.4666], ["C", 0.6667, 0.6667, 0.4666], ["C", 0.8333, 0.0, 0.4666], ["C", 0.6667, 0.1667, 0.4666], ["C", 0.8333, 0.5, 0.4666], ["C", 0.0, 0.8333, 0.4666], ["C", 0.0, 0.3333, 0.4666], ["Si", 0.1667, 0.6667, 0.426], ["Si", 0.3333, 0.0, 0.426], ["Si", 0.1667, 0.1667, 0.426], ["Si", 0.3333, 0.5, 0.426], ["Si", 0.5, 0.8333, 0.426], ["Si", 0.5, 0.3333, 0.426], ["Si", 0.6667, 0.6667, 0.426], ["Si", 0.8333, 0.0, 0.426], ["Si", 0.6667, 0.1667, 0.426], ["Si", 0.8333, 0.5, 0.426], ["Si", 0.0, 0.8333, 0.426], ["Si", 0.0, 0.3333, 0.426], ["C", 1.0, 0.5, 0.4127], ["C", 0.1667, 0.8333, 0.4127], ["C", 0.0, 0.0, 0.4127], ["C", 0.1667, 0.3333, 0.4127], ["C", 0.3333, 0.6667, 0.4127], ["C", 0.3333, 0.1667, 0.4127], ["C", 0.5, 0.5, 0.4127], ["C", 0.6667, 0.8333, 0.4127], ["C", 0.5, 1.0, 0.4127], ["C", 0.6667, 0.3333, 0.4127], ["C", 0.8333, 0.6667, 0.4127], ["C", 0.8333, 0.1667, 0.4127], ["Si", 1.0, 0.5, 0.372], ["Si", 0.1667, 0.8333, 0.372], ["Si", 0.0, 0.0, 0.372], ["Si", 0.1667, 0.3333, 0.372], ["Si", 0.3333, 0.6667, 0.372], ["Si", 0.3333, 0.1667, 0.372], ["Si", 0.5, 0.5, 0.372], ["Si", 0.6667, 0.8333, 0.372], ["Si", 0.5, 1.0, 0.372], ["Si", 0.6667, 0.3333, 0.372], ["Si", 0.8333, 0.6667, 0.372], ["Si", 0.8333, 0.1667, 0.372], ["C", 0.1667, 0.6667, 0.3585], ["C", 0.3333, 0.0, 0.3585], ["C", 0.1667, 0.1667, 0.3585], ["C", 0.3333, 0.5, 0.3585], ["C", 0.5, 0.8333, 0.3585], ["C", 0.5, 0.3333, 0.3585], ["C", 0.6667, 0.6667, 0.3585], ["C", 0.8333, 0.0, 0.3585], ["C", 0.6667, 0.1667, 0.3585], ["C", 0.8333, 0.5, 0.3585], ["C", 0.0, 0.8333, 0.3585], ["C", 0.0, 0.3333, 0.3585], ["H", 0.1667, 0.6667, 0.3355], ["H", 0.3333, 0.0, 0.3355], ["H", 0.1667, 0.1667, 0.3355], ["H", 0.3333, 0.5, 0.3355], ["H", 0.5, 0.8333, 0.3355], ["H", 0.5, 0.3333, 0.3355], ["H", 0.6667, 0.6667, 0.3355], ["H", 0.8333, 0.0, 0.3355], ["H", 0.6667, 0.1667, 0.3355], ["H", 0.8333, 0.5, 0.3355], ["H", 0.0, 0.8333, 0.3355], ["H", 0.0, 0.3333, 0.3355], ["Si", 0.9999, 0.5049, 0.0017], ["Si", 0.1657, 0.8379, 0.0003], ["Si", 0.9999, 0.0053, 0.0019], ["Si", 0.164, 0.3391, 0.999], ["Si", 0.3362, 0.6747, 0.9991], ["Si", 0.3309, 0.1715, 0.0002], ["Si", 0.4979, 0.5008, 0.9993], ["Si", 0.6695, 0.8421, 0.9972], ["Si", 0.5011, 0.0071, 0.9985], ["Si", 0.6675, 0.3374, 0.9991], ["Si", 0.8306, 0.6704, 0.9992], ["Si", 0.8359, 0.1722, 0.9999], ["C", 0.1687, 0.6723, 0.0133], ["C", 0.3327, 0.0044, 0.013], ["C", 0.1665, 0.1738, 0.0137], ["C", 0.3324, 0.5045, 0.0125], ["C", 0.5021, 0.8397, 0.0122], ["C", 0.4998, 0.336, 0.0133], ["C", 0.6642, 0.6709, 0.0119], ["C", 0.8327, 0.0042, 0.0138], ["C", 0.668, 0.1711, 0.0127], ["C", 0.8323, 0.5043, 0.0136], ["C", 0.9987, 0.8361, 0.0137], ["C", 0.0004, 0.3382, 0.0139], ["Si", 0.1675, 0.6679, 0.054], ["Si", 0.3334, 0.0008, 0.0538], ["Si", 0.1669, 0.1685, 0.0541], ["Si", 0.3332, 0.5008, 0.0535], ["Si", 0.5008, 0.8345, 0.0533], ["Si", 0.5001, 0.3338, 0.0538], ["Si", 0.6661, 0.6676, 0.0532], ["Si", 0.8324, 0.0003, 0.054], ["Si", 0.6668, 0.1672, 0.0536], ["Si", 0.8326, 0.5005, 0.054], ["Si", 0.9996, 0.8334, 0.0541], ["Si", 0.0002, 0.3338, 0.0542], ["C", 0.1667, 0.5, 0.0674], ["C", 0.3333, 0.8333, 0.0674], ["C", 0.1667, 1.0, 0.0674], ["C", 0.3333, 0.3333, 0.0674], ["C", 0.5, 0.6667, 0.0674], ["C", 0.5, 0.1667, 0.0674], ["C", 0.6667, 0.5, 0.0674], ["C", 0.8333, 0.8333, 0.0674], ["C", 0.6667, 1.0, 0.0674], ["C", 0.8333, 0.3333, 0.0674], ["C", 0.0, 0.6667, 0.0674], ["C", 0.0, 0.1667, 0.0674], ["Si", 0.1667, 0.5, 0.1081], ["Si", 0.3333, 0.8333, 0.1081], ["Si", 0.1667, 1.0, 0.1081], ["Si", 0.3333, 0.3333, 0.1081], ["Si", 0.5, 0.6667, 0.1081], ["Si", 0.5, 0.1667, 0.1081], ["Si", 0.6667, 0.5, 0.1081], ["Si", 0.8333, 0.8333, 0.1081], ["Si", 0.6667, 1.0, 0.1081], ["Si", 0.8333, 0.3333, 0.1081], ["Si", 0.0, 0.6667, 0.1081], ["Si", 0.0, 0.1667, 0.1081], ["C", 0.1667, 0.6667, 0.1216], ["C", 0.3333, 0.0, 0.1216], ["C", 0.1667, 0.1667, 0.1216], ["C", 0.3333, 0.5, 0.1216], ["C", 0.5, 0.8333, 0.1216], ["C", 0.5, 0.3333, 0.1216], ["C", 0.6667, 0.6667, 0.1216], ["C", 0.8333, 0.0, 0.1216], ["C", 0.6667, 0.1667, 0.1216], ["C", 0.8333, 0.5, 0.1216], ["C", 0.0, 0.8333, 0.1216], ["C", 0.0, 0.3333, 0.1216], ["Si", 0.1667, 0.6667, 0.1621], ["Si", 0.3333, 0.0, 0.1621], ["Si", 0.1667, 0.1667, 0.1621], ["Si", 0.3333, 0.5, 0.1621], ["Si", 0.5, 0.8333, 0.1621], ["Si", 0.5, 0.3333, 0.1621], ["Si", 0.6667, 0.6667, 0.1621], ["Si", 0.8333, 0.0, 0.1621], ["Si", 0.6667, 0.1667, 0.1621], ["Si", 0.8333, 0.5, 0.1621], ["Si", 0.0, 0.8333, 0.1621], ["Si", 0.0, 0.3333, 0.1621], ["C", 1.0, 0.5, 0.1755], ["C", 0.1667, 0.8333, 0.1755], ["C", 0.0, 0.0, 0.1755], ["C", 0.1667, 0.3333, 0.1755], ["C", 0.3333, 0.6667, 0.1755], ["C", 0.3333, 0.1667, 0.1755], ["C", 0.5, 0.5, 0.1755], ["C", 0.6667, 0.8333, 0.1755], ["C", 0.5, 1.0, 0.1755], ["C", 0.6667, 0.3333, 0.1755], ["C", 0.8333, 0.6667, 0.1755], ["C", 0.8333, 0.1667, 0.1755], ["Si", 1.0, 0.5, 0.2162], ["Si", 0.1667, 0.8333, 0.2162], ["Si", 0.0, 0.0, 0.2162], ["Si", 0.1667, 0.3333, 0.2162], ["Si", 0.3333, 0.6667, 0.2162], ["Si", 0.3333, 0.1667, 0.2162], ["Si", 0.5, 0.5, 0.2162], ["Si", 0.6667, 0.8333, 0.2162], ["Si", 0.5, 1.0, 0.2162], ["Si", 0.6667, 0.3333, 0.2162], ["Si", 0.8333, 0.6667, 0.2162], ["Si", 0.8333, 0.1667, 0.2162], ["C", 0.1667, 0.6667, 0.2297], ["C", 0.3333, 0.0, 0.2297], ["C", 0.1667, 0.1667, 0.2297], ["C", 0.3333, 0.5, 0.2297], ["C", 0.5, 0.8333, 0.2297], ["C", 0.5, 0.3333, 0.2297], ["C", 0.6667, 0.6667, 0.2297], ["C", 0.8333, 0.0, 0.2297], ["C", 0.6667, 0.1667, 0.2297], ["C", 0.8333, 0.5, 0.2297], ["C", 0.0, 0.8333, 0.2297], ["C", 0.0, 0.3333, 0.2297], ["H", 0.1667, 0.6667, 0.2527], ["H", 0.3333, 0.0, 0.2527], ["H", 0.1667, 0.1667, 0.2527], ["H", 0.3333, 0.5, 0.2527], ["H", 0.5, 0.8333, 0.2527], ["H", 0.5, 0.3333, 0.2527], ["H", 0.6667, 0.6667, 0.2527], ["H", 0.8333, 0.0, 0.2527], ["H", 0.6667, 0.1667, 0.2527], ["H", 0.8333, 0.5, 0.2527], ["H", 0.0, 0.8333, 0.2527], ["H", 0.0, 0.3333, 0.2527], ["O", 0.1648, 0.7225, 0.7185], ["O", 0.216, 0.9896, 0.8237], ["Sc", 0.5238, 0.1682, 0.6499], ["O", 0.4328, 0.502, 0.9051], ["Sc", 0.9678, 0.7199, 0.7151], ["O", 0.8909, 0.0171, 0.7708], ["Sc", 0.1765, 0.7025, 0.7654], ["O", 0.6597, 0.6578, 0.6739], ["O", 0.9323, 0.2605, 0.7185], ["O", 0.0033, 0.9892, 0.9123], ["O", 0.1105, 0.7841, 0.9111], ["Sc", 0.6158, 0.6763, 0.7173], ["O", 0.5623, 0.8228, 0.717], ["O", 0.3209, 0.9146, 0.7658], ["Sc", 0.3302, 0.5116, 0.9411], ["Sc", 0.3161, 0.4817, 0.754], ["O", 0.825, 0.6586, 0.6245], ["Sc", 0.1544, 0.0041, 0.9396], ["O", 0.5061, 0.495, 0.6231], ["La", 0.5999, 0.9293, 0.6662], ["O", 0.8477, 0.0001, 0.6736], ["O", 0.0128, 0.7034, 0.8549], ["La", 0.2922, 0.1339, 0.7784], ["O", 0.9489, 0.0341, 0.8493], ["O", 0.5797, 0.9819, 0.7969], ["O", 0.3618, 0.1735, 0.6225], ["La", 0.9451, 0.2652, 0.6572], ["O", 0.3581, 0.9792, 0.6736], ["O", 0.3188, 0.1713, 0.9648], ["La", 0.5024, 0.3156, 0.9322], ["O", 0.8445, 0.8063, 0.7244], ["La", 0.9747, 0.2468, 0.8657], ["Sc", 0.3198, 0.9449, 0.7156], ["La", 0.5894, 0.4902, 0.8012], ["O", 0.1434, 0.4991, 0.6775], ["O", 0.6317, 0.642, 0.7613], ["Sc", 0.353, 0.2842, 0.7122], ["O", 0.3277, 0.6645, 0.6266], ["Sc", 0.3559, 0.5894, 0.8763], ["Sc", 0.9537, 0.6549, 0.8144], ["O", 0.0058, 0.8193, 0.676], ["Sc", 0.2951, 0.5692, 0.8134], ["O", 0.985, 0.7204, 0.7649], ["O", 0.1787, 0.2607, 0.7472], ["La", 0.3609, 0.903, 0.8258], ["O", 0.1591, 0.8363, 0.9644], ["O", 0.3691, 0.6862, 0.7711], ["Sc", 0.8336, 0.8274, 0.6502], ["La", 0.3379, 0.4826, 0.6587], ["La", 0.6795, 0.2775, 0.7225], ["O", 0.8987, 0.185, 0.9107], ["O", 0.8114, 0.7375, 0.8103], ["La", 0.1298, 0.6895, 0.653], ["O", 0.4814, 0.4842, 0.964], ["O", 0.162, 0.3247, 0.6248], ["O", 0.7899, 0.4574, 0.812], ["Sc", 0.5124, 0.897, 0.7571], ["O", 0.8153, 0.1465, 0.6212], ["O", 0.1862, 0.5156, 0.9106], ["Sc", 0.0546, 0.4846, 0.7145], ["O", 0.5092, 0.3241, 0.6779], ["O", 0.674, 0.8315, 0.6249], ["O", 0.8341, 0.6711, 0.9643], ["O", 0.3259, 0.7683, 0.8775], ["Sc", 0.9667, 0.2496, 0.7609], ["O", 0.5105, 0.0079, 0.6239], ["Sc", 0.8608, 0.0197, 0.9398], ["O", 0.9879, 0.9821, 0.6228], ["O", 0.4955, 0.0118, 0.9637], ["O", 0.1836, 0.2414, 0.6822], ["Sc", 0.6537, 0.4957, 0.6492], ["La", 0.9917, 0.0614, 0.7148], ["O", 0.8567, 0.1825, 0.9649], ["O", 0.5027, 0.2261, 0.8052], ["O", 0.4043, 0.4986, 0.7141], ["La", 0.3619, 0.8709, 0.928], ["O", 0.1591, 0.3518, 0.9631], ["La", 0.1816, 0.0538, 0.6546], ["O", 0.1708, 0.8596, 0.6212], ["Sc", 0.8426, 0.7993, 0.7682], ["O", 0.6639, 0.3403, 0.6237], ["O", 0.6885, 0.866, 0.9624], ["O", 0.9927, 0.4871, 0.6245], ["Sc", 0.9845, 0.3606, 0.9361], ["O", 0.9239, 0.4874, 0.9106], ["O", 0.3393, 0.424, 0.7942], ["O", 0.0067, 0.0136, 0.9669], ["Sc", 0.0941, 0.6268, 0.8849], ["O", 0.3419, 0.6812, 0.9634], ["O", 0.1847, 0.472, 0.8501], ["Sc", 0.6961, 0.2351, 0.8056], ["O", 0.7811, 0.164, 0.8357], ["O", 0.7913, 0.2608, 0.7677], ["La", 0.7446, 0.9309, 0.8217], ["O", 0.6862, 0.1749, 0.6745], ["O", 0.113, 0.4757, 0.7562], ["La", 0.0845, 0.942, 0.8695], ["O", 0.4791, 0.2995, 0.7455], ["O", 0.5241, 0.0419, 0.7278], ["O", 0.3309, 0.0766, 0.9126], ["O", 0.8858, 0.5131, 0.7048], ["O", 0.6642, 0.3399, 0.9641], ["O", 0.2156, 0.0522, 0.7204], ["Sc", 0.9692, 0.6437, 0.9414], ["O", 0.0021, 0.5095, 0.9664], ["O", 0.1658, 0.6753, 0.8084], ["O", 0.4729, 0.6798, 0.8362]]}, "structure_after_r2scan": {"lattice_angstrom": [[9.228, 5.328, 0.0], [-9.228, 5.328, 0.0], [0.0, 0.0, 46.591]], "sites_fractional": [["Si", 0.9958, 0.4915, 0.5886], ["Si", 0.1682, 0.8358, 0.5868], ["Si", 0.9974, 0.9955, 0.5881], ["Si", 0.1652, 0.3287, 0.589], ["Si", 0.3333, 0.6639, 0.5907], ["Si", 0.3383, 0.1654, 0.5878], ["Si", 0.5012, 0.4974, 0.5871], ["Si", 0.6663, 0.8312, 0.5895], ["Si", 0.5016, 0.9981, 0.5891], ["Si", 0.667, 0.3314, 0.5875], ["Si", 0.8321, 0.6627, 0.5877], ["Si", 0.8294, 0.1603, 0.5869], ["C", 0.1657, 0.6634, 0.5762], ["C", 0.3365, 0.9993, 0.5742], ["C", 0.1675, 0.1631, 0.5757], ["C", 0.3326, 0.4978, 0.5759], ["C", 0.4991, 0.8301, 0.5762], ["C", 0.5012, 0.3322, 0.574], ["C", 0.6668, 0.6656, 0.5748], ["C", 0.8319, 0.9953, 0.5744], ["C", 0.665, 0.1647, 0.5743], ["C", 0.8333, 0.4974, 0.5747], ["C", 0.9983, 0.8301, 0.5744], ["C", 0.9993, 0.3286, 0.5747], ["Si", 0.1668, 0.6659, 0.5348], ["Si", 0.3344, 0.0001, 0.5341], ["Si", 0.1666, 0.166, 0.5346], ["Si", 0.333, 0.4999, 0.5347], ["Si", 0.4997, 0.8326, 0.5349], ["Si", 0.5001, 0.3329, 0.5339], ["Si", 0.6668, 0.667, 0.5343], ["Si", 0.8328, 0.9987, 0.5342], ["Si", 0.6659, 0.1662, 0.5341], ["Si", 0.8334, 0.4995, 0.5341], ["Si", 0.9992, 0.8326, 0.5341], ["Si", 0.0, 0.3326, 0.5343], ["C", 0.1667, 0.5, 0.5207], ["C", 0.3333, 0.8333, 0.5207], ["C", 0.1667, 1.0, 0.5207], ["C", 0.3333, 0.3333, 0.5207], ["C", 0.5, 0.6667, 0.5207], ["C", 0.5, 0.1667, 0.5207], ["C", 0.6667, 0.5, 0.5207], ["C", 0.8333, 0.8333, 0.5207], ["C", 0.6667, 1.0, 0.5207], ["C", 0.8333, 0.3333, 0.5207], ["C", 0.0, 0.6667, 0.5207], ["C", 0.0, 0.1667, 0.5207], ["Si", 0.1667, 0.5, 0.4801], ["Si", 0.3333, 0.8333, 0.4801], ["Si", 0.1667, 1.0, 0.4801], ["Si", 0.3333, 0.3333, 0.4801], ["Si", 0.5, 0.6667, 0.4801], ["Si", 0.5, 0.1667, 0.4801], ["Si", 0.6667, 0.5, 0.4801], ["Si", 0.8333, 0.8333, 0.4801], ["Si", 0.6667, 1.0, 0.4801], ["Si", 0.8333, 0.3333, 0.4801], ["Si", 0.0, 0.6667, 0.4801], ["Si", 0.0, 0.1667, 0.4801], ["C", 0.1667, 0.6667, 0.4666], ["C", 0.3333, 0.0, 0.4666], ["C", 0.1667, 0.1667, 0.4666], ["C", 0.3333, 0.5, 0.4666], ["C", 0.5, 0.8333, 0.4666], ["C", 0.5, 0.3333, 0.4666], ["C", 0.6667, 0.6667, 0.4666], ["C", 0.8333, 0.0, 0.4666], ["C", 0.6667, 0.1667, 0.4666], ["C", 0.8333, 0.5, 0.4666], ["C", 0.0, 0.8333, 0.4666], ["C", 0.0, 0.3333, 0.4666], ["Si", 0.1667, 0.6667, 0.426], ["Si", 0.3333, 0.0, 0.426], ["Si", 0.1667, 0.1667, 0.426], ["Si", 0.3333, 0.5, 0.426], ["Si", 0.5, 0.8333, 0.426], ["Si", 0.5, 0.3333, 0.426], ["Si", 0.6667, 0.6667, 0.426], ["Si", 0.8333, 0.0, 0.426], ["Si", 0.6667, 0.1667, 0.426], ["Si", 0.8333, 0.5, 0.426], ["Si", 0.0, 0.8333, 0.426], ["Si", 0.0, 0.3333, 0.426], ["C", 1.0, 0.5, 0.4127], ["C", 0.1667, 0.8333, 0.4127], ["C", 0.0, 0.0, 0.4127], ["C", 0.1667, 0.3333, 0.4127], ["C", 0.3333, 0.6667, 0.4127], ["C", 0.3333, 0.1667, 0.4127], ["C", 0.5, 0.5, 0.4127], ["C", 0.6667, 0.8333, 0.4127], ["C", 0.5, 1.0, 0.4127], ["C", 0.6667, 0.3333, 0.4127], ["C", 0.8333, 0.6667, 0.4127], ["C", 0.8333, 0.1667, 0.4127], ["Si", 1.0, 0.5, 0.372], ["Si", 0.1667, 0.8333, 0.372], ["Si", 0.0, 0.0, 0.372], ["Si", 0.1667, 0.3333, 0.372], ["Si", 0.3333, 0.6667, 0.372], ["Si", 0.3333, 0.1667, 0.372], ["Si", 0.5, 0.5, 0.372], ["Si", 0.6667, 0.8333, 0.372], ["Si", 0.5, 1.0, 0.372], ["Si", 0.6667, 0.3333, 0.372], ["Si", 0.8333, 0.6667, 0.372], ["Si", 0.8333, 0.1667, 0.372], ["C", 0.1667, 0.6667, 0.3585], ["C", 0.3333, 0.0, 0.3585], ["C", 0.1667, 0.1667, 0.3585], ["C", 0.3333, 0.5, 0.3585], ["C", 0.5, 0.8333, 0.3585], ["C", 0.5, 0.3333, 0.3585], ["C", 0.6667, 0.6667, 0.3585], ["C", 0.8333, 0.0, 0.3585], ["C", 0.6667, 0.1667, 0.3585], ["C", 0.8333, 0.5, 0.3585], ["C", 0.0, 0.8333, 0.3585], ["C", 0.0, 0.3333, 0.3585], ["H", 0.1667, 0.6667, 0.3355], ["H", 0.3333, 0.0, 0.3355], ["H", 0.1667, 0.1667, 0.3355], ["H", 0.3333, 0.5, 0.3355], ["H", 0.5, 0.8333, 0.3355], ["H", 0.5, 0.3333, 0.3355], ["H", 0.6667, 0.6667, 0.3355], ["H", 0.8333, 0.0, 0.3355], ["H", 0.6667, 0.1667, 0.3355], ["H", 0.8333, 0.5, 0.3355], ["H", 0.0, 0.8333, 0.3355], ["H", 0.0, 0.3333, 0.3355], ["Si", 0.0004, 0.504, 0.0021], ["Si", 0.1667, 0.8376, 0.0007], ["Si", 0.0003, 0.0038, 0.0021], ["Si", 0.1632, 0.3365, 0.9996], ["Si", 0.336, 0.6726, 0.9991], ["Si", 0.332, 0.1706, 0.0005], ["Si", 0.4985, 0.5, 0.9994], ["Si", 0.6698, 0.8407, 0.9973], ["Si", 0.5018, 0.0068, 0.9991], ["Si", 0.6692, 0.3373, 0.9993], ["Si", 0.832, 0.6701, 0.9994], ["Si", 0.8358, 0.1708, 0.0007], ["C", 0.1694, 0.6717, 0.0133], ["C", 0.3336, 0.0039, 0.0133], ["C", 0.1669, 0.1722, 0.0138], ["C", 0.3326, 0.5032, 0.0125], ["C", 0.5022, 0.8384, 0.0121], ["C", 0.5008, 0.3355, 0.0132], ["C", 0.6648, 0.67, 0.0118], ["C", 0.8332, 0.0028, 0.0139], ["C", 0.6685, 0.1705, 0.013], ["C", 0.8333, 0.5041, 0.0137], ["C", 0.9996, 0.8356, 0.0138], ["C", 0.0004, 0.3373, 0.0142], ["Si", 0.1677, 0.6678, 0.0541], ["Si", 0.3334, 0.0006, 0.0539], ["Si", 0.1669, 0.1681, 0.0542], ["Si", 0.3331, 0.5005, 0.0536], ["Si", 0.5007, 0.8341, 0.0533], ["Si", 0.5002, 0.3336, 0.0538], ["Si", 0.6662, 0.6674, 0.0532], ["Si", 0.8325, 0.9999, 0.0541], ["Si", 0.6668, 0.1672, 0.0537], ["Si", 0.8328, 0.5004, 0.054], ["Si", 0.9997, 0.8332, 0.0542], ["Si", 0.0001, 0.3337, 0.0544], ["C", 0.1667, 0.5, 0.0674], ["C", 0.3333, 0.8333, 0.0674], ["C", 0.1667, 1.0, 0.0674], ["C", 0.3333, 0.3333, 0.0674], ["C", 0.5, 0.6667, 0.0674], ["C", 0.5, 0.1667, 0.0674], ["C", 0.6667, 0.5, 0.0674], ["C", 0.8333, 0.8333, 0.0674], ["C", 0.6667, 1.0, 0.0674], ["C", 0.8333, 0.3333, 0.0674], ["C", 0.0, 0.6667, 0.0674], ["C", 0.0, 0.1667, 0.0674], ["Si", 0.1667, 0.5, 0.1081], ["Si", 0.3333, 0.8333, 0.1081], ["Si", 0.1667, 1.0, 0.1081], ["Si", 0.3333, 0.3333, 0.1081], ["Si", 0.5, 0.6667, 0.1081], ["Si", 0.5, 0.1667, 0.1081], ["Si", 0.6667, 0.5, 0.1081], ["Si", 0.8333, 0.8333, 0.1081], ["Si", 0.6667, 1.0, 0.1081], ["Si", 0.8333, 0.3333, 0.1081], ["Si", 0.0, 0.6667, 0.1081], ["Si", 0.0, 0.1667, 0.1081], ["C", 0.1667, 0.6667, 0.1216], ["C", 0.3333, 0.0, 0.1216], ["C", 0.1667, 0.1667, 0.1216], ["C", 0.3333, 0.5, 0.1216], ["C", 0.5, 0.8333, 0.1216], ["C", 0.5, 0.3333, 0.1216], ["C", 0.6667, 0.6667, 0.1216], ["C", 0.8333, 0.0, 0.1216], ["C", 0.6667, 0.1667, 0.1216], ["C", 0.8333, 0.5, 0.1216], ["C", 0.0, 0.8333, 0.1216], ["C", 0.0, 0.3333, 0.1216], ["Si", 0.1667, 0.6667, 0.1621], ["Si", 0.3333, 0.0, 0.1621], ["Si", 0.1667, 0.1667, 0.1621], ["Si", 0.3333, 0.5, 0.1621], ["Si", 0.5, 0.8333, 0.1621], ["Si", 0.5, 0.3333, 0.1621], ["Si", 0.6667, 0.6667, 0.1621], ["Si", 0.8333, 0.0, 0.1621], ["Si", 0.6667, 0.1667, 0.1621], ["Si", 0.8333, 0.5, 0.1621], ["Si", 0.0, 0.8333, 0.1621], ["Si", 0.0, 0.3333, 0.1621], ["C", 1.0, 0.5, 0.1755], ["C", 0.1667, 0.8333, 0.1755], ["C", 0.0, 0.0, 0.1755], ["C", 0.1667, 0.3333, 0.1755], ["C", 0.3333, 0.6667, 0.1755], ["C", 0.3333, 0.1667, 0.1755], ["C", 0.5, 0.5, 0.1755], ["C", 0.6667, 0.8333, 0.1755], ["C", 0.5, 1.0, 0.1755], ["C", 0.6667, 0.3333, 0.1755], ["C", 0.8333, 0.6667, 0.1755], ["C", 0.8333, 0.1667, 0.1755], ["Si", 1.0, 0.5, 0.2162], ["Si", 0.1667, 0.8333, 0.2162], ["Si", 0.0, 0.0, 0.2162], ["Si", 0.1667, 0.3333, 0.2162], ["Si", 0.3333, 0.6667, 0.2162], ["Si", 0.3333, 0.1667, 0.2162], ["Si", 0.5, 0.5, 0.2162], ["Si", 0.6667, 0.8333, 0.2162], ["Si", 0.5, 1.0, 0.2162], ["Si", 0.6667, 0.3333, 0.2162], ["Si", 0.8333, 0.6667, 0.2162], ["Si", 0.8333, 0.1667, 0.2162], ["C", 0.1667, 0.6667, 0.2297], ["C", 0.3333, 0.0, 0.2297], ["C", 0.1667, 0.1667, 0.2297], ["C", 0.3333, 0.5, 0.2297], ["C", 0.5, 0.8333, 0.2297], ["C", 0.5, 0.3333, 0.2297], ["C", 0.6667, 0.6667, 0.2297], ["C", 0.8333, 0.0, 0.2297], ["C", 0.6667, 0.1667, 0.2297], ["C", 0.8333, 0.5, 0.2297], ["C", 0.0, 0.8333, 0.2297], ["C", 0.0, 0.3333, 0.2297], ["H", 0.1667, 0.6667, 0.2527], ["H", 0.3333, 0.0, 0.2527], ["H", 0.1667, 0.1667, 0.2527], ["H", 0.3333, 0.5, 0.2527], ["H", 0.5, 0.8333, 0.2527], ["H", 0.5, 0.3333, 0.2527], ["H", 0.6667, 0.6667, 0.2527], ["H", 0.8333, 0.0, 0.2527], ["H", 0.6667, 0.1667, 0.2527], ["H", 0.8333, 0.5, 0.2527], ["H", 0.0, 0.8333, 0.2527], ["H", 0.0, 0.3333, 0.2527], ["O", 0.1929, 0.7248, 0.7206], ["O", 0.2768, 0.001, 0.8276], ["Sc", 0.527, 0.168, 0.6495], ["O", 0.4249, 0.4751, 0.9061], ["Sc", 0.0084, 0.7441, 0.713], ["O", 0.9021, 0.0096, 0.7702], ["Sc", 0.1966, 0.6996, 0.7663], ["O", 0.6568, 0.6498, 0.6736], ["O", 0.9398, 0.261, 0.7197], ["O", 0.0199, 0.0089, 0.9112], ["O", 0.1218, 0.7777, 0.9116], ["Sc", 0.6309, 0.6532, 0.7177], ["O", 0.5734, 0.7925, 0.7225], ["O", 0.3466, 0.9102, 0.7666], ["Sc", 0.3229, 0.4984, 0.942], ["Sc", 0.3293, 0.4704, 0.7546], ["O", 0.8223, 0.6553, 0.6236], ["Sc", 0.1589, 0.008, 0.9406], ["O", 0.5084, 0.4932, 0.6226], ["La", 0.5922, 0.9259, 0.669], ["O", 0.8372, 0.9878, 0.6752], ["O", 0.0486, 0.7171, 0.8555], ["La", 0.3169, 0.1363, 0.7834], ["O", 0.0076, 0.0554, 0.8468], ["O", 0.5952, 0.9621, 0.8001], ["O", 0.3574, 0.1684, 0.623], ["La", 0.9521, 0.2528, 0.6566], ["O", 0.3805, 0.9896, 0.6772], ["O", 0.3209, 0.1693, 0.965], ["La", 0.5069, 0.3153, 0.9324], ["O", 0.8556, 0.7886, 0.7254], ["La", 0.9997, 0.2368, 0.8706], ["Sc", 0.3502, 0.9691, 0.7208], ["La", 0.6038, 0.5115, 0.8098], ["O", 0.1506, 0.4909, 0.6779], ["O", 0.6507, 0.6107, 0.7636], ["Sc", 0.3422, 0.2623, 0.7109], ["O", 0.3279, 0.6575, 0.6266], ["Sc", 0.3564, 0.567, 0.877], ["Sc", 0.9778, 0.6606, 0.8157], ["O", 0.9962, 0.7966, 0.6725], ["Sc", 0.2909, 0.5381, 0.8138], ["O", 0.0124, 0.7227, 0.77], ["O", 0.192, 0.2488, 0.7465], ["La", 0.3819, 0.8701, 0.8288], ["O", 0.161, 0.8376, 0.9646], ["O", 0.3837, 0.6719, 0.7743], ["Sc", 0.8268, 0.8223, 0.6491], ["La", 0.3415, 0.4668, 0.6578], ["La", 0.6959, 0.2658, 0.7217], ["O", 0.8769, 0.1744, 0.912], ["O", 0.8347, 0.7477, 0.8119], ["La", 0.1278, 0.6706, 0.6509], ["O", 0.4805, 0.4822, 0.9642], ["O", 0.1628, 0.3248, 0.6244], ["O", 0.8084, 0.4685, 0.8178], ["Sc", 0.5308, 0.8813, 0.7587], ["O", 0.8155, 0.1458, 0.6213], ["O", 0.1728, 0.4831, 0.91], ["Sc", 0.0711, 0.4898, 0.7152], ["O", 0.504, 0.323, 0.6763], ["O", 0.6708, 0.8292, 0.625], ["O", 0.8388, 0.674, 0.9644], ["O", 0.3424, 0.7515, 0.8799], ["Sc", 0.9834, 0.2521, 0.7607], ["O", 0.5089, 0.0043, 0.6244], ["Sc", 0.8601, 0.0181, 0.9406], ["O", 0.9896, 0.9831, 0.6236], ["O", 0.497, 0.0133, 0.9642], ["O", 0.1776, 0.2226, 0.6822], ["Sc", 0.6577, 0.4933, 0.6481], ["La", 0.9801, 0.0445, 0.7157], ["O", 0.8553, 0.1778, 0.9657], ["O", 0.5378, 0.2617, 0.8028], ["O", 0.4188, 0.476, 0.7166], ["La", 0.3697, 0.8695, 0.9296], ["O", 0.1543, 0.3445, 0.9637], ["La", 0.1821, 0.0304, 0.6556], ["O", 0.1727, 0.8524, 0.6216], ["Sc", 0.8562, 0.7779, 0.7684], ["O", 0.6638, 0.337, 0.6232], ["O", 0.6883, 0.8635, 0.9623], ["O", 0.9874, 0.4778, 0.6239], ["Sc", 0.9744, 0.3537, 0.9371], ["O", 0.9247, 0.4884, 0.9115], ["O", 0.3462, 0.3996, 0.7947], ["O", 0.0067, 0.01, 0.967], ["Sc", 0.0977, 0.6157, 0.8861], ["O", 0.3388, 0.6744, 0.963], ["O", 0.1828, 0.4584, 0.8509], ["Sc", 0.7269, 0.2594, 0.808], ["O", 0.8247, 0.1833, 0.8353], ["O", 0.812, 0.2655, 0.7704], ["La", 0.8049, 0.9649, 0.818], ["O", 0.6938, 0.1777, 0.6744], ["O", 0.131, 0.4707, 0.757], ["La", 0.1297, 0.9554, 0.8716], ["O", 0.446, 0.1988, 0.7377], ["O", 0.563, 0.0239, 0.7268], ["O", 0.3279, 0.0714, 0.911], ["O", 0.9081, 0.5225, 0.7075], ["O", 0.6706, 0.3422, 0.9643], ["O", 0.1704, 0.9896, 0.7162], ["Sc", 0.9744, 0.6454, 0.9423], ["O", 0.004, 0.5084, 0.9667], ["O", 0.179, 0.6602, 0.8095], ["O", 0.4676, 0.6285, 0.8377]]}, "definitions": "The barrier for holes is the channel's valence edge less the insulator's, and that for electrons is the insulator's conduction edge less the channel's. By our own rule, the glass's valence edge passes over one filled level for every 20 anions, which in oxides usually puts it 0.2 to 0.7 eV under the highest, and with nitrogen can put it further. Its conduction edge passes over up to as many empty levels that are spread over fewer than ten atoms.", "run_times": ["r²SCAN and HSE06 on the channel's crystal (8 atoms): 8 s on 16 vCPUs (Intel Xeon).", "melt, quench and vibrations of the glass with PET-MAD, 6 runs (100 atoms): 1,692 to 2,012 s each on 4 vCPUs (AMD EPYC).", "r²SCAN relaxation of the glass in the DFT code, 6 runs (100 atoms): 200 to 399 s each on 16 vCPUs (AMD EPYC, Intel Xeon).", "levels of the glass in the DFT code, once with HSE06 and twice with dielectric-dependent PBE0, 6 runs (100 atoms): 235 to 506 s each on 16 vCPUs (AMD EPYC, Intel Xeon).", "melt and quench of the insulator on the channel with PET-MAD, 10 runs (275 atoms): 928 to 2,354 s each on 16 vCPUs (AMD EPYC, Intel Xeon).", "r²SCAN relaxation of the stack in the DFT code, 10 runs (371 atoms): 235 to 701 s each on 16 vCPUs (AMD EPYC, Intel Xeon)."]}